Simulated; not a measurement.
{"formula": "Ca3Ga4O9", "space_group": "Cmm2", "property": "quasiparticle band gap", "method": {"name": "G₀W₀ from r²SCAN, without phonons or spin–orbit coupling, but for the values that name the coupling", "program": "dft", "known_error": "In our tests on 25 oxides such as SnO₂, CaO and LaAlO₃, G₀W₀ from r²SCAN missed 12 measured band gaps by 0.4 eV on average, either way, and lay 0.3 above 13 edges of absorption."}, "notes": ["For the gap with spin–orbit coupling, each band edge is moved as the coupling moves it in r²SCAN.", "Excitons absorb light below this gap: by some tens of meV in a covalent semiconductor, by up to several tenths of an eV in an oxide, and by 1 to 4 eV where molecular ions or separate groups, such as NO₂⁻ or VO₄³⁻, hold them.", "The DFT code gives the quasiparticle levels, and our own scripts extrapolate them in plane waves and k-points and interpolate them onto a denser mesh of k-points.", "Coordinates of k are in the reciprocal axes of the conventional cell."], "caution": "Some of these results are doubtful; see the notes after them.", "values": {"band_gap_eV": 5.35, "gap_type": "direct, or nearly so", "valence_top_at": "Γ", "conduction_bottom_at": "Γ", "least_direct_gap_eV": 5.35, "numerical_error_eV": 0.08, "quasiparticle_weight_at_valence_top": 0.77, "quasiparticle_weight_at_conduction_bottom": 0.84, "gap_between_the_same_states_in_r²SCAN_eV": 3.37, "gap_between_the_same_states_with_bare_exchange_eV": 12.7, "band_gap_with_spin_orbit_eV": 5.35, "least_direct_gap_with_spin_orbit_eV": 5.35}, "structure": {"cell": {"a": 14.346, "b": 16.776, "c": 5.309}, "sites": [["Ca", "2a", 0, 0, 0], ["Ca", "4d", 0.2401, 0, 0.0519], ["Ca", "4e", 0, 0.4022, 0.0957], ["Ca", "8f", 0.1295, 0.2097, 0.0381], ["Ga", "4d", 0.3878, 0, 0.6121], ["Ga", "4e", 0, 0.2624, 0.532], ["Ga", "8f", 0.1088, 0.0941, 0.5148], ["Ga", "8f", 0.2005, 0.3346, 0.5649], ["O", "2b", 0, 0.5, 0.7802], ["O", "4c", 0.25, 0.25, 0.761], ["O", "4d", 0.1021, 0, 0.343], ["O", "4d", 0.3914, 0, 0.2728], ["O", "4e", 0, 0.1543, 0.4038], ["O", "4e", 0, 0.2718, 0.869], ["O", "8f", 0.1006, 0.3048, 0.3645], ["O", "8f", 0.1133, 0.0899, 0.8505], ["O", "8f", 0.1697, 0.4149, 0.7782], ["O", "8f", 0.207, 0.1393, 0.3412]], "relaxed_in": "r²SCAN", "starting_structure": "a measured one from the Crystallography Open Database"}, "ground_state": {"method": "r²SCAN", "program": "dft", "energy_above_hull_meV_per_atom": 0, "band_gap_eV": 3.37, "magnetic_order": "none"}, "notes_on_the_results": {"notes": ["Other k-points, in another valley or along a flat band, lie so near an edge in energy that whether the gap is direct is too close to tell. Taken at face value, the valence band is 0.02 eV lower at the zone-boundary point k = (0, 1, 0) than at Γ.", "On 12 k-points, with the screening and the empty bands cut off at 100 eV, G₀W₀'s gap is an unconverged 4.94 eV. Extrapolating the mesh, from 6 and 12 points, changes that by −0.01 eV. Extrapolating the basis, by runs with harder PAW files and cutoffs of up to 260 eV on a coarser mesh, and by a remainder that is fitted to higher cutoffs in small cells, changes it by +0.42 eV. The numerical error is about ±0.08 eV, mostly from the basis.", "Spin–orbit coupling changes r²SCAN's gap by under 0.02 eV."]}, "run_times": {"this_property": ["G₀W₀@r²SCAN quasiparticle energies with their ground state, 2 runs (48 atoms): 41 s (2 k-points, 1,813 bands, 105 eV screening cutoff) and 1.8 min (6 k-points, 1,655 bands, 100 eV screening cutoff) on 16 vCPUs (AMD EPYC).", "G₀W₀@r²SCAN quasiparticle energies with their ground state, 3 runs (48 atoms): from 60 s (2 k-points, 3,327 bands, 165 eV screening cutoff) to 3.1 min (2 k-points, 6,334 bands, 260 eV screening cutoff) on 60 vCPUs (Intel Xeon), summing to 6.3 min.", "G₀W₀@r²SCAN quasiparticle energies with their ground state (48 atoms, 2 k-points, 1,655 bands, 100 eV screening cutoff): 82 s on 4 vCPUs (AMD EPYC).", "r²SCAN single point with band energies (48 atoms, 16 k-points, bands at 3 k-points): 12 s on 16 vCPUs (AMD EPYC).", "r²SCAN+SOC single point with band energies (48 atoms, 16 k-points, with a search for the band edges over many further k-points): 74 s on 16 vCPUs (AMD EPYC).", "Together these used 7.4 vCPU-hours."]}}